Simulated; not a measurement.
{"formula": "Ta4W3Ir", "space_group": "Pmmm", "property": "optical response and colour of a metal", "method": {"name": "r²SCAN", "program": "dft", "known_error": "In our tests on 21 metals, its reflectance near 633 nm missed the measured one by 4 percentage points in the median, but by 19 to 28 in copper, TiN and AuAl₂, and in an earlier test by 38 in VN."}, "notes": ["The spectrum is that of independent particles, without local fields or spin–orbit coupling. The free electrons' damping isn't calculated, but taken as 0.1 eV. The transitions between bands are smeared by 0.1 eV, and their lifetimes, which would smooth peaks and dips, are left out.", "A reflectance is a flat surface's at normal incidence, and the colour is that of its mirror reflection in daylight. They and ε are means over polarisations. The film is free-standing and has that mean ε, and the sunlight is AM1.5G. The sphere is far smaller than the wavelength, and a value for a range is a mean over photon energy.", "The lowest plasmon is taken as the first energy at which ε₁ rises through zero with an ε₂ under 2, or under 5 if that zero is sharp. The strongest peak of energy loss can lie far higher. Over 8 eV ε₁ often grazes zero, so the plasmon can be many eV wide, and another zero could have counted. Its energy hasn't been tested against measurement."], "values": {"unscreened_plasma_energy_of_free_electrons_eV": 5.26, "least_unscreened_plasma_energy_over_polarisations_eV": 4.95, "polarisation_of_plasmon_and_onset": "along a", "lowest_plasmon_eV": 23.77, "interband_onset_eV": null, "reflectance_percent": {"450 nm": 54, "550 nm": 58, "633 nm": 63, "650 nm": 63}, "permittivity_at_633_nm": {"ε1": -5.1, "ε2": 29}, "interband_ε2": {"0.5 eV": 69, "0.75 eV": 46, "1 eV": 43, "1.25 eV": 41, "1.5 eV": 36, "2 eV": 27, "3 eV": 16, "5 eV": 17}, "plasmonic_quality_−ε1/ε2_at_633_nm": 0.18, "colour_CIELAB": {"L*": 81, "a*": 1, "b*": 5, "C*": 5}, "sunlight_absorbed_by_an_opaque_piece_percent": 37, "daylight_through_a_10_nm_film_percent": 17, "width_of_hyperbolic_range_eV": 0.0, "absorption_of_a_small_sphere_in_water_um2_per_um3": {"400 to 700 nm": 12, "700 to 1350 nm": 3.6}, "mean_interband_ε2_from_800_to_2500_nm": 45}, "structure": {"cell": {"a": 3.239, "b": 4.54, "c": 9.04}, "sites": [["Ta", "1a", 0, 0, 0], ["Ta", "1c", 0, 0, 0.5], ["Ta", "2r", 0, 0.5, 0.25], ["W", "1f", 0.5, 0.5, 0], ["W", "2s", 0.5, 0, 0.2543], ["Ir", "1h", 0.5, 0.5, 0.5]], "relaxed_in": "r²SCAN", "starting_structure": "a calculated one from the Alexandria database"}, "ground_state": {"method": "r²SCAN", "program": "dft", "energy_above_hull_meV_per_atom": 49, "magnetic_order": "none"}, "notes_on_the_results": {"notes": ["The free electrons' plasma energy is 5.26 eV (5.5 along a, 5.0 along b and 5.3 along c). The plasmon is given for light polarised along a, where the crystal conducts best. That polarisation's ε₁ first rises through zero at 3.44 eV, but with an ε₂ of 14 that is too damped to count as a plasmon. The lowest zero that is sharp, or has little loss, is the plasmon at 23.77 eV.", "For light polarised along a, the ε₂ of the transitions between bands is already over 1 at 0.3 eV, the lowest energy that is looked at, so no onset is given. A clear window, in which it stays under 1 just above the plasmon, is looked for only where the plasmon lies under 5 eV.", "The absorption of a small sphere of it in water has no strong, clear peak between 0.5 and 5 eV, but rises to 29 μm² per μm³ by 5 eV. The sphere's plasmon needs ε₁ near −3.5 and a small ε₂.", "From 2.59 eV to 3.43 eV, ε₁ is negative for one polarisation and positive for another, and that is the widest of several such stretches. But to count as hyperbolic it has to be larger in size than ε₂ in both, and no such range is 0.05 eV wide. Within that stretch it comes nearest at 2.95 eV, where ε is −2.6 + 16i along a, 2.7 + 17i along b and −0.07 + 16i along c."]}, "run_times": {"this_property": ["r²SCAN single point with independent-particle optics (8 atoms, 440 k-points, 220-point k-mesh for the optics, 138 bands, k·p interpolation between the k-points): 1.8 min on 4 vCPUs (AMD EPYC)."]}}